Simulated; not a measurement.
{"fragment": "CH3C(CH2)CH3", "formula": "C4H8", "face": "TaSi₂(10-12)", "about": "Part of a network of reactions for the thermal atomic layer deposition of TaSi2 on itself. The slab was cut from the crystal at rev-vdW-DF2's lattice (a = 4.800, c = 6.586 Å), and is 7.6 Å thick, with its lowest 52% of atoms held and Si outermost. In rev-vdW-DF2 it had the lowest surface energy of 24 endings of 6 low-index faces that aren't polar, each in its smallest cell, at chemical potentials midway between those of the film's equilibria with its two neighbouring solids. In rev-vdW-DF2's tests of this slab with Cl, CO and an adatom, a finer k-mesh than the energies' moved an energy of adsorption by up to 0.009 eV (0.6%), a wider cell (where the site was the same) by 0.01 eV (0.7%), and more held layers by 0.06 eV (3.8%), where the percentages are of those energies' mean size.", "method": "Plane-wave PAW DFT. rev-vdW-DF2 made the structures and vibrations, from starts that learned potentials proposed, and r²SCAN+rVV10, optB88-vdW and RPBE are single points on those structures. optB88-vdW is close kin to rev-vdW-DF2, so their agreement shows little, and RPBE has no dispersion, so it binds large fragments too weakly. A star marks what is adsorbed. Each fragment is alone in its cell on a clean face, where a film that grows is crowded and rough. Energies are electronic, with no zero-point energy unless they say so. The slab is Ta27Si60, with its lowest 45 atoms held, in a cell of 1.53 nm² by 25 Å, with a dipole correction. Its k-mesh is 2×2 shifted for structures and 3×3 shifted for energies, which are extrapolated from a Gaussian smearing of 0.2 eV. Each energy had a search for lower electronic states. rev-vdW-DF2's also tested for a magnet, and the other methods have spin only where it found one. Free molecules and solids were relaxed in rev-vdW-DF2 too, in cells and meshes of their own, and each method has one cutoff for them and the slab. Atoms count as bonded within 1.22 times the sum of their covalent radii plus 0.1 Å, and hollows of different stacking aren't told apart. Wavenumbers are with the slab held still, so by the reduced mass the stretch of a bond to one of its atoms is too low, by up to about half where that atom is much the lighter.", "search": "The learned potential PET-MAD relaxed 112 starts, which were made by docking it at random sites. It then tried 64 changes to the lowest. Another learned potential relaxed 144 more starts. DFT relaxed 5 of the proposed structures.", "known_errors": ["Against 9 binding energies of H, O and small molecules on Ru, Rh and Ir, derived from measurements, the mean absolute error was 0.33 eV (29% of the mean size) in rev-vdW-DF2, 0.49 (43%) in r²SCAN+rVV10, 0.33 (29%) in optB88-vdW and 0.29 (25%) in RPBE. In rev-vdW-DF2, all of them were too strong. RPBE's error is mostly that of NH₃ and two alkanes, which it binds too weakly or not at all. In rev-vdW-DF2, 7 differences between them of over 0.2 eV (0.61 on average) were 25% off, and 100% had the right sign. So rev-vdW-DF2 missed our pass mark (0.2 eV and 25%, with differences under 50% off and 85% right in sign). Trends between faces are barely tested. No measured case had a halogen, a precursor or a large ligand, or was on Mo or a compound.", "A random 75 early fragments were searched again, about three times as hard and from another seed. In rev-vdW-DF2 that found a state over 0.1 eV lower (3% of a mean formation energy) in 6 of them, by at most 0.8 eV. The larger ones among them had had about 50 to 65 starts on PET-MAD, where later ones have 112."], "adsorption_energy_eV": {"reaction": "CH3C(CH2)CH3(g) → CH3C(CH2)CH3*", "rev-vdW-DF2": -0.93, "r²SCAN+rVV10": -1.12, "optB88-vdW": -0.91, "RPBE": 0.15, "range": "1.27 eV, 163% of their mean size (0.21 eV without RPBE)", "signs": "differ, but only by RPBE's"}, "formation_energy_eV": {"reaction": "4 CH4(g) → CH3C(CH2)CH3* + 4 H2(g)", "rev-vdW-DF2": 2.36, "r²SCAN+rVV10": 2.58, "optB88-vdW": 2.36, "RPBE": 3.83, "range": "1.47 eV, 53% of their mean size (0.22 eV without RPBE)", "signs": "agree"}, "desorption": {"about": "Whole, by detailed balance with an ideal gas, assuming that every collision sticks with no barrier, on 15 sites a nm². It may react sooner. The adsorbate's atoms vibrate harmonically on a rigid slab, with imaginary modes and those under 50 cm⁻¹ raised to that, which understates the entropy of what is loosely bound.", "°C": [200, 300, 400], "rev-vdW-DF2_zero_point_change_on_adsorbing_eV": 0.01, "free_energy_of_adsorption_at_10_Pa_eV": {"rev-vdW-DF2": [0.43, 0.71, 0.99], "r²SCAN+rVV10": [0.24, 0.52, 0.8], "optB88-vdW": [0.45, 0.73, 1.01]}, "log10_rate_constant_per_s": {"rev-vdW-DF2": [8.6, 10.2, 11.4], "r²SCAN+rVV10": [6.6, 8.6, 9.9], "optB88-vdW": [8.8, 10.4, 11.5], "range": [2.2, 1.8, 1.6]}, "unbound_at_this_structure_or_too_weakly_bound_for_a_rate_in": ["RPBE"]}, "in_rev-vdW-DF2": {"bonded": "C to 1 Si (×2)", "bonds_to_the_slab_Å": {"C1–Si(s)": [1.93], "C4–Si(s)": [1.99]}, "own_bonds_Å": {"C1–C4": 1.57, "C4–C5": 1.54, "C4–C9": 1.53}, "bader_charge_e": -1.19, "bader_charges_e": {"C1": -0.67, "C4": -0.5, "C5": 0.02, "C9": 0.01}, "work_function_eV": {"clean": 4.94, "with_it": 4.49}, "largest_move_of_a_slab_atom_Å": 0.19, "wavenumbers_cm-1": "74 127 178 217 250 257 282 348 392 464 589 656 778 891 919 981 1009 1064 1127 1144 1189 1346 1354 1367 1411 1424 1434 1440 2608 2894 2903 2920 2950 2969 2985 2988", "poses_and_their_eV_above_it_on_the_structures_mesh": [["C to 1 Si (×2)", 0.0], ["C to 1 Si and 1 Ta; H to 1 Ta; C to 1 Si", 0.01], ["C to 1 Si and 1 Ta; H to 1 Ta; C to 1 Si", 0.05], ["C to 1 Si (×2); H to 1 Ta", 0.09], ["C to 1 Si and 1 Ta; C to 1 Si", 0.18]], "structure_Å": "C1 0.00 0.00 1.36; H2 0.99 0.53 1.27; H3 0.11 -0.57 2.30; C4 -1.12 1.09 1.50; C5 -2.34 0.47 2.19; H6 -2.72 -0.42 1.66; H7 -2.08 0.16 3.22; H8 -3.17 1.19 2.26; C9 -0.61 2.26 2.34; H10 0.28 2.74 1.89; H11 -0.34 1.92 3.35; H12 -1.38 3.04 2.44; Si(s) -0.43 -1.25 -0.05; Si(s) -1.60 1.74 -0.32"}, "run_times": ["a search for a fragment's poses with the learned potential PET-MAD (99 atoms): 440 s on 16 vCPUs (AMD EPYC).", "relaxations with a learned potential, and not DFT (99 atoms): 19 s on one shared H100.", "rev-vdW-DF2 relaxation of a slab, 6 runs (87 to 99 atoms): 36 to 627 s each on 16 vCPUs (AMD EPYC, Intel Xeon).", "rev-vdW-DF2 single point on a slab, with a search for lower electronic states, 4 runs (87 to 99 atoms): 24 to 334 s each on 16 vCPUs (AMD EPYC).", "r²SCAN+rVV10 single point on a slab, with a search for lower electronic states, 2 runs (87 to 99 atoms): 135 to 544 s each on 16 vCPUs (AMD EPYC, Intel Xeon).", "optB88-vdW single point on a slab, with a search for lower electronic states, 2 runs (87 to 99 atoms): 43 to 198 s each on 16 vCPUs (AMD EPYC, Intel Xeon).", "RPBE single point on a slab, with a search for lower electronic states, 2 runs (87 to 99 atoms): 48 to 74 s each on 16 vCPUs (AMD EPYC).", "rev-vdW-DF2 force constants of an adsorbate by finite differences in the DFT code, 2 runs (99 atoms): 887 to 1,966 s each on 16 vCPUs (AMD EPYC, Intel Xeon)."]}